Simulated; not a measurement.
{"formula": "Y5Ga2Si2", "space_group": "Cmce", "property": "Bader charges", "method": {"name": "r²SCAN, with Bader's analysis of the density", "program": "our DFT code", "known_error": "In our tests on over 100 crystals, our DFT code's and VASP's mean charges of an element differed by 0.01 e in the median, and by about 0.3 e at most, in perchlorates, where our DFT code's match a calculation with all the electrons."}, "notes": ["Sites are numbered by element in the order of the structure's list, and are given only where an element's atoms differ by 0.05 e or more.", "A Bader charge is not an oxidation state: in a salt it's usually smaller, and in an alloy it also counts how the atoms share the space.", "Our own script averages the atoms' charges, and gives any maximum of the density on a bond between two like atoms of a non-metal or metalloid to those atoms.", "Electrons between the atoms, as in an electride, count as an atom's unless the density has a maximum there."], "caution": "The crystal's structure or ground state is in some doubt; see the notes after the results.", "structure": {"cell": {"a": 15.028, "b": 7.636, "c": 7.57}, "sites": [["Y", "4a", 0, 0, 0], ["Y", "16g", 0.1362, 0.1824, 0.3239], ["Ga", "8d", 0.2109, 0, 0], ["Si", "8f", 0, 0.1146, 0.6175]], "relaxed_in": "r²SCAN", "starting_structure": "a calculated one from the Alexandria database"}, "values": {"mean_charges_e": {"Y": 1.52, "Ga": -1.88, "Si": -1.93}, "charges_of_unlike_sites_e": {"Y1": 1.46, "Y2": 1.54}, "mean_basin_volumes_Å3": {"Y": 17.4, "Ga": 34.5, "Si": 30.5}}, "ground_state": {"method": "r²SCAN", "program": "our DFT code", "energy_above_hull_meV_per_atom": 76, "magnetic_order": "none", "kind_of_order_is_decided_in_this_method": false}, "notes_on_the_results": {"notes": ["The remaining notes are on the crystal's structure and ground state.", "The magnetic order is undecided, since the lowest states are too close to rank with confidence."]}, "run_times": {"this_property": ["Our DFT code, r²SCAN single point with Bader charges (18 atoms, 200 k-points): 17 s on 16 vCPUs (AMD EPYC)."]}}